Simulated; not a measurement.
{"material": "amorphous SiO₂/largely crystalline HfO₂ with an oxide layer of Hg, at 3.6×10¹⁴ cations/cm²", "family": "thinner and thicker dipole layers between amorphous silica and largely crystalline hafnia", "design": {"dopant": "Hg", "codopant": null, "share": 50, "cations": 4}, "added_cations_1e14_per_cm2": {"Hg": 3.63}, "method": "Learned potentials made this structure. NEP89 quenched the two films, and PET-MAD relaxed them, and then, with every mass set to 25 u, melted the middle of the stack at 5000 K, held it at 3200 K for 4.5 ps, cooled it to 1400 K in 9 ps and then to 100 K, and relaxed it. r²SCAN at 500 eV (PAW, Γ point, dipole correction) then relaxed it for up to 12 steps, towards 0.12 eV/Å. Atoms tagged 0 stayed where the potentials put them, and those tagged 2 moved as one body. The undoped stacks' and crystalline oxides' values were calculated beforehand in the DFT code, with the same PAW files. A threshold shift is the vacuum step of a blank, which is the same stack with a layer of HfO₂, less this stack's. The blank's layer has as many cations as this one. What HSE06 adds to the blank is taken from a blank with eight. No cell was tested for whether bonds still join the silica to the hafnia.", "check_against_measurements": "At this dose the method failed its check. With La, Al and Y, mean shifts from the blank were 0.165 V off, where predicting no shift gives 0.166, though the three came out in the measured order. From the stack with no layer, which wasn't the check's zero, they were 0.05 V off. The measured values were interpolated or scaled from other doses, and the other elements and quantities are unchecked at this one. No measured shift was compared for Hg.", "limits": "There is no silicon channel, gate metal or fixed charge, and the layer was put at the interface by hand. The potentials have no explicit long-range electrostatics. PET-MAD's energies favour large dipoles more than r²SCAN's do, so it probably exaggerates differences between layers. The slab's free faces can set its gap. The melt's height is fixed by an assumed volume for each oxide, which the added thickness mostly repeats.", "note": "This is one small glass. Its step scatters from glass to glass by 0.6 to 1.2 V, depending on the layer, so only the mean of many is a prediction. A state's shares are as the DFT code divides it among the atoms, and another division would give other shares.", "zero_of_the_shifts": "The blank only adds HfO₂ to HfO₂, which should shift nothing, yet its vacuum step lies 0.21 ± 0.05 V from that of the stack with no layer, for an unknown cause. So the zero of these shifts is unsure by about that much, and those from the blank were mostly more negative than the measured ones.", "threshold_shift_of_all_cells_V": {"mean": -0.625, "standard_error": 0.087, "cells": 96, "mean_from_the_stack_with_no_layer": -0.365}, "r2SCAN": {"vacuum_step_hafnia_less_silica_eV": -0.921, "slab_gap_eV": 1.744, "highest_filled_state_shares": {"O": 0.95, "Si": 0.0, "Hf": 0.05, "Hg": 0.0}, "lowest_empty_state_shares": {"O": 0.49, "Si": 0.03, "Hf": 0.03, "Hg": 0.45}, "threshold_shift_V": -0.785, "largest_force_left_eV_per_angstrom": 1.915, "dopants": {"Hg": {"effective_coordination_number": 2.86, "oxygen_bond_angstrom": 2.136, "share_of_its_oxygens_on_Si": 0.6, "share_of_its_oxygens_on_Hf": 0.7}}, "Si_O_Si_bridges": 42, "oxygens_on_one_Si": 12, "O_O_bonds": 0}, "structure_from_the_learned_potentials": {"cell_angstrom": [10.5, 10.5, 28.0], "elements": "O O O O O Si Si O Si Si Si Si O O O O O O Si O O O Si O Si Si O Si Si O O O O O O Si O O O O Si O O O O Si Si Si O O O Si Si Si O O O O O O O Si O O O Si O O Si Si O O Hf Hf O Hf Hf O Hf O O O O O Hf O O O O Hf O O Hf Hf Hf Hf Hf O Hf O O Hf Hf O O O O O O O O Hf O O Hf O Hf O O O O O Hf O O Hf O O O O O Hf O O O O Hf O Hf O O O Hf O O O O Hg Hg O Hg Hg", "tags": "11100010101011010011110001001100010111001110101101010011110111000111000021212112221112111112212111112221211122222222222121111112212221112112122211111111", "positions_angstrom": [[8.829, 9.977, 10.678], [1.719, 8.054, 10.549], [2.849, 4.415, 14.199], [3.056, 2.138, 5.453], [9.836, 2.84, 7.746], [6.588, 8.017, 8.702], [1.057, 7.266, 11.795], [6.633, 6.939, 7.498], [2.986, 8.268, 9.586], [5.746, 5.693, 7.01], [6.064, 2.478, 11.493], [9.728, 3.36, 6.191], [10.167, 8.208, 9.087], [4.218, 10.205, 13.678], [7.892, 8.933, 8.548], [0.308, 0.174, 12.384], [4.562, 0.267, 6.62], [6.863, 2.815, 7.686], [5.503, 8.224, 11.345], [2.636, 0.886, 11.597], [7.397, 1.502, 11.541], [6.293, 7.388, 10.17], [1.737, 2.535, 6.287], [1.404, 1.349, 7.363], [3.181, 6.99, 6.866], [10.003, 6.595, 9.489], [0.522, 5.616, 8.695], [4.098, 9.515, 7.487], [0.465, 9.596, 13.587], [1.876, 9.615, 14.337], [2.936, 9.624, 8.638], [5.341, 8.984, 8.376], [10.031, 4.957, 6.316], [0.707, 2.674, 12.304], [1.696, 6.51, 6.465], [1.054, 1.33, 11.491], [4.048, 8.44, 10.77], [5.473, 7.302, 12.664], [3.284, 7.019, 8.5], [5.412, 4.876, 8.372], [3.39, 9.36, 14.836], [0.585, 1.465, 9.904], [6.353, 3.921, 12.193], [1.871, 3.975, 7.055], [4.918, 1.781, 12.367], [6.883, 3.196, 6.091], [1.788, 5.662, 14.131], [3.605, 1.008, 12.925], [3.531, 8.483, 6.364], [2.819, 1.812, 14.054], [0.426, 2.668, 5.331], [5.327, 7.349, 14.321], [5.512, 3.273, 8.486], [0.095, 1.511, 8.318], [0.23, 8.188, 12.813], [2.073, 6.415, 12.706], [8.496, 6.041, 9.45], [10.484, 6.333, 11.04], [6.562, 4.777, 5.962], [8.89, 6.774, 15.729], [6.233, 9.661, 11.354], [9.199, 9.537, 9.162], [9.449, 0.382, 8.221], [4.343, 6.039, 6.286], [8.344, 2.953, 5.483], [7.65, 10.35, 11.746], [5.569, 2.703, 9.976], [3.803, 7.825, 14.526], [0.892, 5.282, 7.157], [4.426, 1.811, 6.244], [4.299, 2.592, 7.667], [5.72, 2.302, 5.396], [7.445, 2.049, 22.239], [0.478, 8.96, 18.558], [2.192, 0.905, 22.658], [0.619, 3.239, 18.316], [3.945, 2.056, 22.239], [0.361, 5.15, 17.388], [2.337, 5.845, 17.314], [2.189, 6.159, 22.666], [0.442, 3.309, 20.66], [9.192, 8.598, 22.608], [4.232, 6.944, 17.627], [2.238, 4.59, 19.016], [3.798, 8.841, 18.236], [5.697, 0.905, 22.662], [3.64, 9.642, 16.407], [2.252, 2.089, 18.656], [1.891, 7.585, 18.133], [7.423, 3.09, 18.512], [9.441, 7.573, 18.414], [0.44, 5.834, 20.852], [3.94, 7.309, 22.236], [5.651, 5.576, 17.155], [9.193, 9.966, 21.13], [8.203, 8.425, 14.649], [8.981, 5.889, 17.519], [5.724, 4.555, 19.01], [9.517, 0.596, 16.389], [9.067, 4.436, 19.064], [9.19, 6.157, 22.669], [0.442, 2.052, 22.239], [5.694, 9.97, 21.133], [5.678, 9.466, 18.864], [5.692, 6.161, 22.666], [3.937, 4.386, 17.019], [8.014, 6.958, 13.296], [2.278, 9.847, 19.101], [7.445, 0.584, 20.841], [5.692, 3.347, 22.613], [9.193, 3.344, 22.622], [2.192, 9.972, 21.13], [2.189, 8.6, 22.602], [0.441, 8.56, 20.649], [7.443, 7.306, 22.238], [0.441, 0.587, 20.844], [9.192, 4.716, 21.147], [7.452, 3.306, 20.66], [5.688, 8.601, 22.608], [8.061, 9.654, 16.598], [3.943, 8.561, 20.65], [1.187, 2.925, 16.45], [1.191, 2.863, 14.49], [7.422, 4.414, 16.947], [9.909, 9.587, 14.797], [7.573, 8.788, 18.399], [0.434, 4.758, 14.115], [7.447, 8.556, 20.652], [3.941, 5.833, 20.853], [0.554, 10.285, 17.116], [3.946, 0.587, 20.846], [5.692, 4.721, 21.144], [2.194, 3.346, 22.614], [5.714, 2.075, 18.285], [9.13, 2.106, 17.786], [7.034, 6.922, 17.853], [0.44, 7.308, 22.236], [5.569, 5.904, 15.045], [3.951, 3.041, 18.57], [9.191, 0.9, 22.66], [10.004, 1.74, 14.807], [7.444, 5.833, 20.852], [2.189, 4.719, 21.143], [3.944, 3.309, 20.657], [7.985, 9.954, 13.225], [1.862, 6.482, 15.488], [6.266, 8.423, 15.032], [4.684, 4.315, 13.358], [8.883, 2.794, 13.039], [9.144, 9.952, 19.076], [8.535, 4.994, 14.417], [7.982, 6.107, 11.468]]}, "structure_after_r2SCAN": {"cell_angstrom": [10.5, 10.5, 28.0], "elements": "O O O O O Si Si O Si Si Si Si O O O O O O Si O O O Si O Si Si O Si Si O O O O O O Si O O O O Si O O O O Si Si Si O O O Si Si Si O O O O O O O Si O O O Si O O Si Si O O Hf Hf O Hf Hf O Hf O O O O O Hf O O O O Hf O O Hf Hf Hf Hf Hf O Hf O O Hf Hf O O O O O O O O Hf O O Hf O Hf O O O O O Hf O O Hf O O O O O Hf O O O O Hf O Hf O O O Hf O O O O Hg Hg O Hg Hg", "tags": "11100010101011010011110001001100010111001110101101010011110111000111000021212112221112111112212111112221211122222222222121111112212221112112122211111111", "positions_angstrom": [[8.906, 10.01, 10.664], [1.716, 8.282, 10.523], [2.908, 4.433, 13.836], [3.056, 2.138, 5.453], [9.836, 2.84, 7.746], [6.588, 8.017, 8.702], [1.165, 7.474, 11.796], [6.633, 6.939, 7.498], [3.01, 8.282, 9.58], [5.746, 5.693, 7.01], [6.203, 2.714, 11.482], [9.728, 3.36, 6.191], [10.195, 8.209, 9.057], [4.404, 10.633, 13.392], [7.892, 8.933, 8.548], [0.998, 0.169, 12.096], [4.562, 0.267, 6.62], [6.863, 2.815, 7.686], [5.573, 8.294, 11.242], [2.927, 1.652, 11.425], [7.305, 1.515, 11.441], [6.3, 7.348, 10.135], [1.737, 2.535, 6.287], [1.404, 1.349, 7.363], [3.181, 6.99, 6.866], [10.086, 6.621, 9.546], [0.522, 5.616, 8.695], [4.098, 9.515, 7.487], [0.894, 9.831, 13.462], [2.234, 9.566, 14.301], [2.936, 9.624, 8.638], [5.341, 8.984, 8.376], [10.031, 4.957, 6.316], [0.597, 2.748, 12.334], [1.696, 6.51, 6.465], [1.254, 1.612, 11.382], [4.062, 8.353, 10.799], [5.861, 7.567, 12.637], [3.284, 7.019, 8.5], [5.412, 4.876, 8.372], [3.793, 9.75, 14.672], [0.641, 1.634, 9.864], [7.028, 3.988, 12.095], [1.871, 3.975, 7.055], [5.019, 2.567, 12.667], [6.883, 3.196, 6.091], [2.109, 5.852, 13.979], [3.714, 1.505, 12.857], [3.531, 8.483, 6.364], [2.73, 1.891, 14.058], [0.426, 2.668, 5.331], [5.873, 7.691, 14.265], [5.512, 3.273, 8.486], [0.095, 1.511, 8.318], [0.351, 8.381, 12.872], [2.314, 6.699, 12.614], [8.573, 6.106, 9.671], [10.672, 6.429, 11.081], [6.562, 4.777, 5.962], [9.786, 7.613, 15.717], [6.262, 9.735, 11.104], [9.22, 9.527, 9.138], [9.449, 0.382, 8.221], [4.343, 6.039, 6.286], [8.344, 2.953, 5.483], [7.644, 10.416, 11.614], [5.513, 2.844, 10.041], [4.399, 8.263, 14.505], [0.892, 5.282, 7.157], [4.426, 1.811, 6.244], [4.299, 2.592, 7.667], [5.72, 2.302, 5.396], [8.079, 2.829, 22.069], [1.129, 9.654, 18.377], [2.826, 1.685, 22.488], [1.107, 3.867, 18.165], [4.578, 2.836, 22.068], [1.032, 5.624, 17.139], [2.995, 6.509, 17.181], [2.823, 6.939, 22.496], [1.076, 4.089, 20.49], [9.826, 9.379, 22.438], [4.868, 7.634, 17.519], [2.888, 5.328, 18.856], [4.407, 9.565, 18.054], [6.331, 1.685, 22.492], [4.169, 10.237, 16.166], [2.832, 2.864, 18.272], [2.498, 8.298, 17.831], [7.988, 3.819, 18.417], [10.106, 8.241, 18.478], [1.074, 6.614, 20.682], [4.574, 8.089, 22.066], [6.306, 6.342, 17.071], [9.827, 10.746, 20.96], [8.715, 9.016, 14.716], [9.722, 6.657, 17.475], [6.371, 5.332, 18.82], [10.055, 1.353, 16.412], [9.723, 5.155, 18.893], [9.824, 6.937, 22.499], [1.075, 2.832, 22.069], [6.327, 10.75, 20.963], [6.298, 10.173, 18.651], [6.326, 6.941, 22.496], [4.585, 5.066, 16.845], [8.275, 7.214, 13.546], [2.903, 10.585, 18.89], [8.078, 1.364, 20.671], [6.325, 4.127, 22.443], [9.827, 4.124, 22.452], [2.825, 10.753, 20.96], [2.823, 9.38, 22.432], [1.075, 9.34, 20.479], [8.077, 8.086, 22.068], [1.075, 1.367, 20.674], [9.826, 5.496, 20.977], [8.085, 4.087, 20.49], [6.322, 9.381, 22.438], [8.598, 10.322, 16.45], [4.577, 9.341, 20.48], [0.951, 2.862, 16.284], [1.23, 3.167, 14.29], [8.089, 5.118, 16.744], [10.261, 10.409, 14.451], [8.192, 9.486, 18.319], [0.619, 5.153, 14.072], [8.081, 9.336, 20.482], [4.575, 6.613, 20.683], [1.065, 10.752, 16.776], [4.579, 1.367, 20.676], [6.326, 5.501, 20.974], [2.828, 4.126, 22.444], [6.304, 2.819, 18.15], [9.586, 2.703, 17.923], [7.764, 7.581, 17.766], [1.074, 8.088, 22.066], [6.046, 6.149, 14.868], [4.534, 3.788, 18.428], [9.825, 1.68, 22.49], [9.699, 2.549, 14.669], [8.078, 6.613, 20.682], [2.823, 5.5, 20.972], [4.578, 4.089, 20.486], [7.941, 10.042, 13.116], [2.588, 6.622, 15.272], [6.814, 8.51, 15.283], [5.133, 4.5, 13.943], [8.499, 3.066, 13.19], [9.783, 10.689, 18.856], [9.002, 5.608, 14.752], [8.2, 6.528, 11.656]]}, "run_times": ["melt and quench of 2 cells with the learned potential PET-MAD, 64 runs (152 atoms): 1,968 to 5,319 s each on 4 vCPUs (AMD EPYC, Intel Xeon).", "r²SCAN relaxation, 122 runs (152 atoms): 125 to 1,780 s each on 16 vCPUs (AMD EPYC, Intel Xeon).", "HSE06 single point, 4 runs (152 atoms): 335 to 426 s each on 16 vCPUs (AMD EPYC)."]}